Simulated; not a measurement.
{"formula": "In7GaO12", "space_group": "C2/c", "property": "point defect", "of": {"defect": "O vacancy", "site": ["O", "8f", 0.1269, 0.3665, 0.0392]}, "method": {"name": "DD-RSH-CAM supercell at one k-point, with the atoms held where r²SCAN left them after a search in PBEsol, and corrected for its size", "program": "VASP 6.6.1, with our DFT code for the band gap and the permittivities, and pydefect 0.10.1 for the correction", "known_error": "Seven anion vacancies' levels were 0.2 eV from measured ones on average."}, "notes": ["In our tests on nine oxides of Zn, Cd or main-group metals, DD-RSH-CAM's gap was always wider than the measured one, by 0.7 eV on average. So this gap may be too wide, and levels may lie nearer one edge or both than is given.", "The remaining notes are on the crystal's structure and ground state.", "The gap of an oxide of Zn, Cd, In or tetravalent Sn in r²SCAN is often half the real one."], "caution": "Some of these results are doubtful; see the notes after them.", "values": {"host_band_gap_eV": 3.75, "stable_charges": [2, 1, 0], "further_charges_may_be_stable": true, "transition_levels": [{"charges": "+2/+1", "above_valence_band_eV": null, "below_conduction_band_eV": null}, {"charges": "+1/0", "above_valence_band_eV": null, "below_conduction_band_eV": null}]}, "structure": {"cell": {"a": 14.171, "b": 10.045, "c": 10.043, "beta": 134.84}, "sites": [["In", "4a", 0, 0, 0], ["In", "4e", 0, 0.2204, 0.25], ["In", "4e", 0, 0.7093, 0.25], ["In", "8f", 0.2148, 0.2512, 0.7178], ["In", "8f", 0.2446, 0.4973, 0.5299], ["Ga", "4b", 0, 0.5, 0], ["O", "8f", 0.0841, 0.3729, 0.4545], ["O", "8f", 0.098, 0.1341, 0.7419], ["O", "8f", 0.1269, 0.3665, 0.0392], ["O", "8f", 0.1336, 0.4155, 0.7617], ["O", "8f", 0.1346, 0.1396, 0.2293], ["O", "8f", 0.1398, 0.0983, 0.5065]], "relaxed_in": "r²SCAN", "starting_structure": "an ordered model of a disordered alloy, made by putting other elements into a structure from the Materials Project or the Crystallography Open Database and relaxing it with the learned potential PET-OMat"}, "ground_state": {"method": "r²SCAN", "program": "our DFT code", "energy_above_hull_meV_per_atom": 19, "magnetic_order": "none"}, "notes_on_the_results": {"notes": ["Charges from +2 to 0 were calculated, in a supercell of 80 atoms whose images lie 10.0 Å apart. There, at one mean-value k-point, away from Γ, VASP relaxed eight defect structures with PBEsol, and then, with r²SCAN, the best at each charge that the defect held. A relaxation stops, often at its first step in the second functional, once it is predicted to gain under 4 meV more in the first or 8 meV in the second, and that gain is counted. One that runs out of steps may have up to 50 meV left. The size correction (after Kumagai and Oba) uses a static permittivity of 10.8 to 11.0 by axis. Of three sites it is on the one that is lowest at a charge of +2, by 0.12 and 0.43 eV in PBEsol. Its other charges were started only there, and on another site its levels may differ. Of the six sites that O has, only three were calculated.", "VASP then ran DD-RSH-CAM on three of the defect's structures and on the perfect cell, with the atoms held. Those are the states that were stable in r²SCAN or might become so, and the hybrid hasn't tested any other charge. The valence-band top is the perfect cell's highest level, moved by r²SCAN's step from its k-point to the true top, and the gap of 3.8 eV is DD-RSH-CAM's by our DFT code. DD-RSH-CAM's share of exact exchange falls from 100% at short range to 23% at long range, which is the inverse of the crystal's electronic permittivity, and is half way between at 0.3 Å.", "A carrier that is widely spread in r²SCAN isn't shown to be localised in the hybrid. In so small a cell its exchange with itself and the size correction then make its level too deep, so that isn't settled.", "As the Fermi level rises through the gap, the defect's charge goes from +2 to +1, then 0. (+2/+1) isn't settled, and came out 3.44 eV above the valence-band top and 0.31 eV below the conduction-band bottom. (+1/0) isn't settled, and came out 3.67 eV above the valence-band top and 0.08 eV below the conduction-band bottom. No negative state was found to be stable in the gap.", "Counting from the valence-band top, the study from r²SCAN's energies, in HSE06's gap of 2.7 eV, has (+2/+1) shallow, about 0.097 eV from the conduction-band bottom by a hydrogen-like model; (+1/0) shallow, about 0.024 eV from the conduction-band bottom by a hydrogen-like model. Not all of that study's levels are settled.", "At a charge of +2, its nearest Ga (at first 2.05 Å away) moves about 0.25 Å outwards, and its 3 nearest In (at first 2.16 to 2.21 Å away) move about 0.2 Å outwards. At a charge of +1, with one unpaired electron and 37% of the atoms' spin on three In and three O, its nearest Ga (at first 2.05 Å away) moves about 0.25 Å outwards, and its 3 nearest In (at first 2.16 to 2.21 Å away) move about 0.1 Å outwards. At a charge of 0, its nearest Ga (at first 2.05 Å away) moves about 0.2 Å outwards, and its 3 nearest In (at first 2.16 to 2.21 Å away) move by under 0.05 Å on average.", "No run was made at a negative charge, since the search stops where PBEsol shows no level of the defect's own for more electrons, so such a state isn't ruled out."]}, "run_times": {"this_property": ["Our DFT code, r²SCAN DFPT permittivity and Born charges with their ground state (40 atoms, 3×3×3 k-mesh, further k-points of its own for the field's response): 5.6 min on 16 vCPUs (AMD EPYC).", "Our DFT code, RPA@r²SCAN dielectric matrix at one q-point with its ground state (40 atoms, 1 k-point, 2,114 empty bands, 100 eV screening cutoff): 70 s on 16 vCPUs (AMD EPYC).", "Our DFT code, DD-RSH-CAM single point (40 atoms, 3×3×3 k-mesh): 3.0 min on 32 vCPUs (AMD EPYC).", "Our DFT code, DD-RSH-CAM's screened stand-in single point with band energies (40 atoms, 3×3×3 k-mesh, bands at 3 k-points): 3.7 min on 32 vCPUs (AMD EPYC).", "Our DFT code, r²SCAN single point (40 atoms, 24 k-points): 13 s on 4 vCPUs (AMD EPYC).", "Our DFT code, HSE06 single point with band energies (40 atoms, 3×3×3 k-mesh, bands at 3 k-points): 5.2 min on 32 vCPUs (AMD EPYC).", "Our DFT code, r²SCAN single point with band energies (40 atoms, 32 k-points, bands at 4 k-points): 14 s on 16 vCPUs (AMD EPYC).", "Our DFT code, r²SCAN DFPT Γ-point phonons, permittivity and Born charges with their ground state (40 atoms, 3×3×3 k-mesh, further k-points of its own for the field's response): 6.8 min on 16 vCPUs (AMD EPYC).", "pydefect, finite-size charge corrections, 12 runs: 2 to 3 s each on 4 vCPUs (AMD EPYC), summing to 30 s.", "Its runs, timed or not, include those on the perfect crystal, and the semilocal search for the defect's structures."]}}